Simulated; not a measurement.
{"formula": "RbKAs2S4", "space_group": "C2", "property": "refractive index and optical absorption", "method": {"name": "r²SCAN+rVV10 by independent particles, moved to HSE06's gap, without excitons, local fields, phonons or spin–orbit coupling", "program": "dft", "known_error": "In our tests on 54 crystals with direct gaps over 1.2 eV, it missed the refractive index measured below the gap by 3% on average, while Abbe numbers were about a quarter too high, and absorption near the edge was often only half the measured."}, "notes": ["Local fields, which are strong in a molecule or a molecular ion, would lower the index most along its bonds, and can halve the birefringence.", "The onsets share the error of HSE06's gap. In our tests on 150 semiconductors to which it gave 1 to 4 eV, HSE06 missed the measured gap by 0.3 eV on average, and was up to about 1 eV too narrow in ionic ones.", "Coordinates of k are in the reciprocal axes of the conventional cell.", "The remaining notes are on the crystal's structure and ground state.", "The gap in r²SCAN+rVV10 is typically 20 to 30% too narrow, by our tests."], "structure": {"cell": {"a": 8.429, "b": 9.695, "c": 6.498, "beta": 118.7}, "sites": [["Rb", "2a", 0, 0, 0], ["K", "2b", 0, 0.6909, 0.5], ["As", "2a", 0, 0.4158, 0], ["As", "2b", 0, 0.2736, 0.5], ["S", "4c", 0.196, 0.4126, 0.4579], ["S", "4c", 0.1977, 0.2773, 0.9606]], "relaxed_in": "r²SCAN+rVV10", "starting_structure": "a calculated one from the Open Quantum Materials Database"}, "values": {"refractive_index_at_long_wavelengths": 2.34, "electronic_permittivity": 5.47, "refractive_index_at_589_nm": 2.57, "refractive_index_at_589_nm_by_polarisation": {"along b": 2.04, "at 12° from a": 2.33, "at 17° from c": 3.19}, "birefringence_at_long_wavelengths": 0.818, "birefringence_at_589_nm": 1.151, "abbe_number": null, "onset_of_direct_absorption_at_1_per_μm_eV": 2.74, "onset_above_band_gap_eV": 0.1, "onset_of_direct_absorption_at_10_per_μm_eV": 3.27, "direct_absorption_at_589_nm_per_μm": 0, "efficiency_of_an_ideal_solar_cell_0.5_μm_thick_by_direct_absorption_percent": 7.6}, "ground_state": {"method": "r²SCAN+rVV10", "program": "dft", "energy_above_hull_meV_per_atom": 44, "magnetic_order": "none"}, "notes_on_the_results": {"notes": ["Every transition is moved up by 0.65 eV, which makes the least direct gap 2.71 eV, as in HSE06. The band gap in HSE06 is 2.63 eV, and without phonons nothing is absorbed between the two.", "The transition across r²SCAN+rVV10's least direct gap, at a point near k = (0.08, 1, −0.22), is weak: its Kane energy 2|p|²/m is 0.54 eV, as a mean over polarisations. The first transition at that point whose mean Kane energy is 1 eV or more lies 0.76 eV higher.", "Some polarisation reaches 1 per μm at 2.71 eV, and at 3.03 eV all of them do, a spread of 0.32 eV. The first polarisation lies at 22° from c and the last at 45° from a, 84° apart.", "Up to 10 eV, the mean ε₂, smoothed by 0.1 eV, has peaks of 13 at 3.4 eV, 6.9 at 5.0 eV and 5.9 at 6.6 eV.", "The mean index rises by 0.2508 from 656 to 486 nm, for an Abbe number of 6.3, which doesn't count, since the crystal absorbs at or near those wavelengths.", "Sunlight (AM1.5G) offers 4.7 mA/cm² above the band gap of 2.63 eV, of which a film 500 nm thick on a mirror, with no reflection at its front, absorbs 3.5 by direct transitions. With only the radiative loss of a perfect absorber with that gap, a film's efficiency would be 7.6%."]}, "run_times": {"this_property": ["HSE06 single point with band energies (8 atoms, 36 k-points, bands at 7 k-points): 15 s on 16 vCPUs (Intel Xeon).", "r²SCAN+rVV10 single point with independent-particle optics (8 atoms, 80 k-points, 78 bands, k·p interpolation between the k-points): 79 s on 4 vCPUs (Intel Xeon).", "r²SCAN+rVV10 single point with independent-particle optics (8 atoms, 80 k-points, 1 k-point for the optics, 16 empty bands): 49 s on 4 vCPUs (Intel Xeon).", "Together these used 13 vCPU-minutes."]}}